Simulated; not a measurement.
{"formula": "Sr2Ti3O8", "space_group": "C2/m", "property": "point defect", "of": {"defect": "interstitial H"}, "method": {"name": "r²SCAN supercell at one k-point, searched from several starting structures in PBEsol, corrected for its size, and set against HSE06's band edges", "program": "VASP 6.6.1, with our DFT code for the band edges and the permittivity, and pydefect 0.10.1 for the correction", "known_error": "This sort of defect wasn't checked systematically, but donors' levels deeper than 0.1 eV were 0.4 eV from measured ones on average, and anion vacancies' 0.6 eV; formation energies were 0.5 eV off for Schottky and Frenkel pairs, nearly all in halides, and a like calculation of neutral oxygen vacancies was 0.8 eV off."}, "notes": ["Charges from +1 to −1 were calculated, in a supercell of 65 atoms whose images lie 9.5 Å apart. There, at one mean-value k-point, away from Γ, VASP relaxed eleven defect structures with PBEsol, and then, with r²SCAN, the best at each charge that the defect held. A relaxation stops, often at its first step in the second functional, once it is predicted to gain under 4 meV more in the first or 8 meV in the second, and that gain is counted. One that runs out of steps may have up to 50 meV left. The size correction (after Kumagai and Oba) uses a static permittivity of 11 to 181 by axis.", "Only its likeliest places were calculated, so a lower one may have been missed. Only the nearest neighbours are listed, so longer bonds may be left out. In such a compound of Ti, HSE06's gap may be too wide as well as too narrow, and the levels' depths err with it. The edges' error also passes into the formation energies of charged states, and of those with a shallow or localised carrier.", "The remaining notes are on the crystal's structure and ground state.", "In a wide-gap oxide of Ti, V, Nb, Ta, Mo or W, the gap in r²SCAN is typically 0 to 15% below the measured edge of absorption, by our tests."], "caution": "Some of these results are doubtful; see the notes after them.", "values": {"host_band_gap_eV": 4.49, "stable_charges": [1, 0, -1], "transition_levels": [{"charges": "+1/0", "above_valence_band_eV": null, "below_conduction_band_eV": null}, {"charges": "0/-1", "above_valence_band_eV": null, "below_conduction_band_eV": null}], "formation_energy_with_fermi_level_at_valence_band_top_eV": {"+1": -2.25, "0": null, "-1": 5.54}, "formation_energy_with_fermi_level_in_mid_gap_eV": -0.01, "growth_for_these_energies": {"favours_the_defect": "most", "chemical_potentials_from_elements_at_0_K_eV": {"H": -0.71}, "in_equilibrium_with": ["H₂ gas at 1000 K and 1 bar"]}, "unpaired_electrons": {"+1": 0, "0": 1, "-1": 0}}, "structure": {"cell": {"a": 11.724, "b": 6.137, "c": 5.12, "beta": 110.07}, "sites": [["Sr", "4i", 0.2758, 0, 0.832], ["Ti", "2a", 0, 0, 0], ["Ti", "4h", 0, 0.2652, 0.5], ["O", "4i", 0.0947, 0, 0.3994], ["O", "4i", 0.3988, 0, 0.5316], ["O", "8j", 0.0961, 0.2176, 0.8861]], "relaxed_in": "r²SCAN", "starting_structure": "a calculated one, made by putting other elements into a structure from the Materials Project or the Crystallography Open Database and relaxing it with the learned potential PET-OMat"}, "ground_state": {"method": "r²SCAN", "program": "our DFT code", "energy_above_hull_meV_per_atom": 46, "magnetic_order": "none"}, "notes_on_the_results": {"notes": ["Aligned by the mean electrostatic potential, HSE06's valence-band top lies 0.70 eV below r²SCAN's, and its conduction-band bottom 0.58 eV above r²SCAN's, whose gap is 3.22 eV with the supercell's settings. Unless it is said below, a deep level stays put while those edges move, so its depth changes by that edge's shift.", "The charges' crossing (+1/−1) lies 3.90 eV above the valence-band top.", "At a charge of +1, it has 1 O at 0.98 Å. At a charge of −1, it has 2 Ti at 1.83 to 2.01 Å and 1 O at 2.12 Å, and one O atom has moved 1.1 Å away from it. At a charge of 0 the defect has the localised electron. 69% of its orbital is on one Ti, with 16% on another Ti nearby. The first Ti's 6 bonds to O, of 1.91 to 2.15 Å, lengthen by between 0.01 and 0.14 Å.", "The following capture's numbers are only for information, and aren't settled, since the energy of one of its two charges isn't. At a charge of 0 the defect can capture a hole from the valence-band top, which frees 3.78 eV. The atoms then move, by 1.4 amu^½ Å in mass-weighted distance, and give 0.93 eV to phonons, so the emission peaks at 2.85 eV. Of that relaxation, 0.38 eV is the correction for the cell's size, mostly for the ions' polarisation beyond it. The motion and its forces are only those within the cell. By the forces that set off that motion, the phonons' mean energy is 70 meV, and so the Huang–Rhys factor is 13. That makes the band 0.60 eV wide at half its height in the cold, and 0.64 eV at 300 K. The two states' parabolas cross 2.2 eV up, which is the classical barrier to capture without light. Any error in HSE06's gap passes into these energies.", "An electron traps itself beside it by 0.72 eV, and in the perfect crystal by 0.63 eV, so the defect hardly binds it, and the energy and levels at a charge of 0 aren't counted.", "These numbers aren't settled, and are only for information. With the Fermi level at the valence-band top, the formation energy came out at 1.52 eV at a charge of 0. A localised carrier's energy is from an orbital of the distorted cell without it, and moves with its band edge from r²SCAN to HSE06. Counted from the valence-band top, the runs put the level (+1/0) at 3.78 eV and the level (0/−1) at 4.01 eV.", "H₂ is taken as no richer than at 1000 K and 1 bar, and all else is at 0 K. Steam and hydrogen's other gaseous compounds are counted only as solids at 0 K, so in a crystal that hydrogen reduces easily the true formation energy is higher. With the Fermi level less than 2.25 eV above the valence-band top its energy is below zero, so it would form until it had pushed the Fermi level back."]}, "run_times": {"this_property": ["Our DFT code, r²SCAN single point (13 atoms, 60 k-points): 4 s on 4 vCPUs (AMD EPYC).", "Our DFT code, HSE06 single point with band energies (13 atoms, 30 k-points, bands at 10 k-points): 75 s on 16 vCPUs (AMD EPYC).", "Our DFT code, r²SCAN single point with band energies (13 atoms, 135 k-points, bands at 4 k-points): 9 s on 4 vCPUs (AMD EPYC).", "Our DFT code, r²SCAN DFPT Γ-point phonons, permittivity and Born charges with their ground state (13 atoms, 60 k-points, further k-points of its own for the field's response): 26 s on 16 vCPUs (AMD EPYC).", "Our DFT code, r²SCAN DFPT Γ-point phonons with their ground state (13 atoms, 216 k-points): 36 s on 16 vCPUs (AMD EPYC).", "pydefect, finite-size charge corrections, 18 runs: 2 to 4 s each on 4 vCPUs (AMD EPYC), summing to 55 s.", "Its runs, timed or not, include those on the perfect crystal, and any on an element, but not those behind its hull of competing phases."]}}